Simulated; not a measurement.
{"formula": "Hf", "space_group": "P6_3/mmc", "property": "sound speeds, the Debye temperature, and rough estimates of the thermal conductivity", "method": {"name": "Christoffel's equation for sound, starting from the crystal as relaxed in LDA", "program": "dft", "run_in": "LDA", "by_quantity": ["Debye temperature, longitudinal speed of sound, transverse speed of sound: LDA, from the elastic constants"], "in_general": "The elastic constants, from strained cells in the ground state's own method, give the speeds and the Debye temperature. Cahill's model gives the conductivity of a glass, and Slack's formula a rough one for the crystal, with no scattering calculated and the anharmonicity guessed from Poisson's ratio. In our test on 51 measured crystals, with r²SCAN's elastic constants, Slack's was typically off by a factor of 2.6, either way. The ground state's own program gives the stresses. Our own scripts fit the elastic constants to them, and apply the published formulas."}, "structure": {"cell": {"a": 3.119, "c": 4.944}, "sites": [["Hf", "2c", "1/3", "2/3", 0.25]], "relaxed_in": "LDA", "starting_structure": "a measured one from the Crystallography Open Database"}, "values": {"longitudinal_sound_speed_of_a_polycrystal_in_km/s": 3.67, "shear_sound_speed_of_a_polycrystal_in_km/s": 1.94, "Debye_mean_of_the_sound_speeds_in_km/s": 2.16, "highest_sound_speed_in_any_direction_in_km/s": 3.89, "lowest_sound_speed_in_any_direction_in_km/s": 1.81, "acoustic_impedance_of_a_polycrystal_in_MRayl": 52.2, "Debye_temperature_from_the_elastic_constants_in_K": 234, "least_lattice_thermal_conductivity_at_300_K_by_Cahill's_model_in_W/(m_K)": 0.53, "lattice_thermal_conductivity_at_300_K_by_Slack's_formula_in_W/(m_K)": null}, "notes_on_the_results": {"notes": ["Sound, from the elastic constants by the DFT code's LDA: in a polycrystal 3.67 km/s lengthwise and 1.94 in shear, from a bulk modulus of 120 GPa, a shear modulus of 53.5 GPa and a density of 14.23 g/cm³. Its acoustic impedance is 52.2 MRayl.", "The three waves' speeds in km/s are 3.68, 2.00 and 1.81 along a; 3.89, 1.81 and 1.81 along c. Over all directions they range from 1.81 to 3.89.", "Debye temperature: 234 K, from a mean speed of 2.16 km/s, which is over the single crystal's directions and weights the slowest waves most.", "Cahill's model gives 0.53 W/(m K) at 300 K for the conductivity that its lattice would have as a glass, which is roughly the least that it could have.", "In LDA it is a metal, whose electrons carry and scatter heat, so Slack's estimate is left out."]}, "run_times": {"this_calculation": ["LDA relaxation in a fixed cell for the elastic constants, 2 runs (2 atoms, 11,492 k-points, 1 step): 7 s each on 4 vCPUs (AMD EPYC).", "LDA relaxation in a fixed cell for the elastic constants, 2 runs (2 atoms, 11,492 k-points, 3 steps): 21 to 22 s each on 16 vCPUs (AMD EPYC).", "Together these used 12 vCPU-minutes."]}}